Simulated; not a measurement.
{"film": "amorphous Sn–Zn oxide (Sn:Zn = 2:1)", "defect": "one added H", "series": "Added H atoms in amorphous Sn–Zn oxide (Sn:Zn = 2:1), from site to site", "method": "Plane-wave PAW DFT in our DFT code, at the one k-point (¼, ¼, ¼) and at the film's own fixed lattice. r²SCAN found the structures, with the middle of a smooth cutoff at 330 eV in the searches and then at 540 eV. HSE06, DD-PBE0 and HISS are single points at those structures, at 510 eV. DD-PBE0 has 1/ε∞ = 0.261 of exact exchange, by the film's calculated ε∞, and HISS is a double range-separated hybrid. An even number of electrons was relaxed without spin, and then tested for a lower magnetic state in r²SCAN, but in the hybrids only at saddles with a narrow gap. \"HSE06, relaxed\" is no single point, but has each structure converged again in HSE06. At each charge DFT relaxed starting structures about the site, and for a full shell that stayed there a learned potential proposed more. The lowest form at the site was taken, which needn't be the lowest in the cell. Where hops were searched, it then settled, step by step, into any lower minimum that it reaches with its electrons kept, either over less than 0.2 eV or, if that minimum is no hop away, by a way no higher than its lowest hop. Values are for the settled form unless they say otherwise. H was searched throughout one sphere, of radius 3.5 Å about an O, so its forms lie at different places. At +1 it's a hydroxyl. At −1 it was searched as H⁻ on metal, and separately as a hydroxyl beside two electrons that metals trap within 4.2 Å of the H, and a level takes the lower of those in each method unless it says otherwise. That second search mostly began by drawing two metals together as the O between them made way, or by making room for a lone pair on any Sn, Sb or Ge. It had no learned potential, hops or settling, so how fast its form arises is unknown, and charge 0 wasn't started from it. A hop moves an O or H by over 1.5 Å to another site, or changes what an H is bonded to. It keeps any trapped electrons at every minimum and saddle on its way, and in r²SCAN has a barrier back of at least 0.15 eV. Its barrier is r²SCAN's highest saddle over the start, with no zero-point energy or correction for images. Where it has several, those within 0.1 eV of that one were tested too, and some lower ones, as where its prefactor is large. Its rate adds the waiting time over any of them that lengthens the wait by a quarter or more in some method. An untested one may still be the slowest. A rate is along that one way, and counts no time in any minimum but the start. A hop's end may fall further. A single hop may be undone, so these aren't the activation energies of diffusion. Climbing-image nudged elastic bands (NEBs) ran towards the likeliest neighbouring minima. A saddle was sought at each hump, and any that converged was relaxed down both sides, until saddles, or NEBs with no hump, joined the two ends, or a few rounds had run. The lowest hops found are given, with each sort of end in turn. Rates are from harmonic transition-state theory with quantum modes and no thermal expansion, times Skodje and Truhlar's tunnelling factor for a parabolic barrier. A prefactor is one saddle's rate divided by exp(−barrier/kT), so it includes the zero-point energy, which the barrier leaves out. Every method's rate has r²SCAN's prefactor, in which any other mode within 15 cm⁻¹ of zero counts as 15. The modes are the whole cell's, at the lower cutoff. Structures and charges are r²SCAN's. A metal counts as bonded to O and to H within 2.6 and 2.35 Å for Sn and 2.5 and 2.25 Å for Zn. A bond to O is broken or made if it passes that by 0.15 Å on both sides. Coordinates are in Å from the O, the vacant site, the H or the middle of two H.", "film's_making": "The film is modelled by 6 cubic and periodic cells of 152 atoms, with no surface and no hydrogen of their own. They're fully oxidised (Sn at +4, Zn at +2), so no cation dopes them, and they have no carriers. A learned potential cooled each from a melt, at 30 K/ps from 1,900 to 700 K, at no pressure. Its cations began mixed at random, and cells so small can't show whether they would separate. r²SCAN relaxed the cells to zero pressure, though a cube keeps a shear stress, mostly of 1 to 2 GPa, and aged them: it put a vacancy (neutral, and +2) or a proton at each O, or a hydride beside each metal atom, relaxed, undid that and relaxed again, and kept forms that were over 0.04 eV lower with no O–O or metal–metal bond. A wider search can still find lower ones. A sputtered or ALD film isn't made so, and its structure may differ.", "known_errors": "A random sample of defects was repeated, across some tens of amorphous oxides of In or Sn with various other cations. At the same structures, 55 r²SCAN barriers differed in VASP by 0.04 eV (root mean square; 5% of their mean). Against the RPA at the same structures, 227 barriers differed by 14% of their mean in r²SCAN, 8% in HSE06, 7% in DD-PBE0 and 18% in HISS (root mean squares). On average r²SCAN's were 7% lower, and HISS's 7% higher. The following tests are of the same methods in amorphous In–Ga–Zn oxides, and not in this film. At 34 sites r²SCAN's search was repeated with twice the effort and another seed. Of their 50 lowest barriers, 37 stayed within 0.05 eV. The rest moved by a median of 24%, and three several-fold, mostly as the defect began in another form. At the full cutoff and with opposite finite differences, 12 hops' r²SCAN prefactors moved by 0.08 of a decade (root mean square; 20%), but the harmonic approximation itself wasn't tested. Converged again in cells eight times as large, in r²SCAN at the lower cutoff, 61 barriers moved by 0.10 eV (root mean square; 12% of their mean), and most where the defect rearranges the film widely. Nine more had saddles whose filled level lay over r²SCAN's conduction edge or within 0.3 eV of it, and at least four of those ionised. Even with their electrons kept at the defect, the nine fell by 25% on average (17% in HSE06 at those structures), and two by over 75%. ", "lab_check": "Nothing that this method gives for defects in this film has been checked against measurements. Against six measured amorphous oxides with Sn or Mg, HSE06's gaps were on average 31% too narrow, and HISS's and DD-PBE0's 12 and 15% off (root mean squares). What follows is of the same method in oxides of In, Ga and Zn alone. We found no measurement of single hops in a film, or of H⁻'s, so only H⁺'s long-range diffusion was tested. For H⁺ in crystalline In₂O₃, HSE06's diffusivity at 450 °C was 6 times the measured one, within our bar of 30 times, but its activation energy was 44% (0.21 eV) too high, which misses our bar of 25%. In amorphous InGaZnO₄, HSE06's diffusivity (a geometric mean of eight cells) was off from four measured ones by a factor of 12 (from the logarithms' root mean square), within the bar of 30, being about 12 times too low at 100 °C and 19 times too high at 400. Its activation energy was 54% (0.44 eV) over the slope through those four, which misses the bar of 25%, and the other methods' were 46 to 68% over. The search was widened after the first comparison, in which HSE06 had a factor of 14 and 61%. The four are from one study, by way of a later paper's figure, of films rich in H whose ratio we took to be 1:1:1, and don't lie on one line: deuterium's slope up to 200 °C is 0.89 eV, and H's from 300 °C is 1.29. In crystalline ZnO, where we set no bar as measured slopes disagree, HSE06's diffusivity at 300 °C was about 85 times two measured ones, which traps may lower. Models of films' anneals and transistors' drift that were built on like calculations have missed their tests against measurements.", "cell": {"atoms": "Sn38 Zn19 O95", "side_Å": 12.4, "film's_density_g/cm³": 6.33}, "site": "cell 5, site 150, an O that was chosen at random, apart from its cell's others", "charges": [{"charge": "+1", "start": {"hydrogen_is": "a hydroxyl", "hydrogen": [{"nearest_O_Å": 1.0, "next_O_Å": 1.78, "between_those_O_Å": 2.77, "nearest_O's_metals": "Sn at 2.07 Å (6 O), Sn at 2.13 Å (6 O)", "Bader_charge_e": 0.63}]}, "search": "16 relaxations at neighbouring places, 26 NEBs and 28 saddles", "hops": [{"hop": "the proton moves to another O", "saddles_on_the_way": 1, "at_the_highest": "H turns on its O", "H_moves_Å": [3.81], "film's_change": {"furthest_move": "Zn by 0.74 Å", "move_over_0.5_Å": "1 Zn and 2 O", "bonds_broken": "1 Zn–O", "bonds_made": "1 Sn–O"}, "saddle": {"its_unstable_mode_moves_most": "H", "hydrogen": [{"nearest_O_Å": 0.962, "next_O_Å": 1.94, "between_those_O_Å": 2.69, "nearest_O's_metals": "Sn at 2.05 Å (6 O), Sn at 2.11 Å (6 O)", "Bader_charge_e": 0.57}], "atoms_within_3.5_Å_of_the_moving_H_xyz": "H 0.00 0.00 0.00; O 0.11 0.30 -0.91; O 1.22 -0.58 1.38; O -2.00 -0.41 0.81; Sn -0.52 -0.05 2.27; Sn 0.68 -1.48 -1.75; O 0.25 1.98 1.36; Sn 0.98 2.20 -0.63; O -1.32 -1.92 -1.82; O 0.75 -2.97 -0.26; O 2.85 1.46 0.29; Zn 1.20 -2.61 1.67; Sn 2.26 1.09 2.19; Sn -2.86 -1.63 -0.58; O 2.70 -1.35 -1.48; O 2.15 1.50 -2.12; O -0.62 3.15 -1.29", "imaginary_wavenumber_cm⁻¹": 645}, "end": {"hydrogen_is": "a hydroxyl", "hydrogen": [{"nearest_O_Å": 0.979, "next_O_Å": 1.92, "between_those_O_Å": 2.88, "nearest_O's_metals": "Sn at 2.22 Å (6 O), Sn at 2.22 Å (7 O), Zn at 2.30 Å (5 O), Zn at 2.43 Å (5 O)", "Bader_charge_e": 0.6}]}, "end_over_the_start_eV": {"r²SCAN": 0.03, "HSE06": 0.02, "DD-PBE0": 0.02, "HISS": -0.02, "HSE06, relaxed": 0.03}, "barrier_eV": {"r²SCAN": 0.78, "HSE06": 0.77, "DD-PBE0": 0.77, "HISS": 0.76, "HSE06, relaxed": 0.76}, "barrier's_range_across_methods": {"eV": 0.02, "percent_of_their_mean": 3}, "zero-point_change_eV": -0.01, "rates": {"100 °C": {"prefactor_THz": 42.0, "log10_of_the_rate_per_second": {"r²SCAN": 3.1, "HSE06": 3.3, "DD-PBE0": 3.3, "HISS": 3.4, "HSE06, relaxed": 3.3}, "range_in_decades": 0.3, "H's_rate_over_D's": 1.4}, "250 °C": {"prefactor_THz": 44.0, "log10_of_the_rate_per_second": {"r²SCAN": 6.1, "HSE06": 6.3, "DD-PBE0": 6.3, "HISS": 6.3, "HSE06, relaxed": 6.3}, "range_in_decades": 0.2, "H's_rate_over_D's": 1.3}, "400 °C": {"prefactor_THz": 47.0, "log10_of_the_rate_per_second": {"r²SCAN": 7.8, "HSE06": 7.9, "DD-PBE0": 7.9, "HISS": 8.0, "HSE06, relaxed": 8.0}, "range_in_decades": 0.2, "H's_rate_over_D's": 1.3}}}, {"hop": "the proton moves to another O", "saddles_on_the_way": 1, "H_moves_Å": [1.68], "film's_change": {"furthest_move": "Zn by 0.75 Å", "move_over_0.5_Å": "2 Zn and 1 O", "bonds_broken": "2 Zn–O", "bonds_made": "1 Sn–O and 1 Zn–O"}, "saddle": {"its_unstable_mode_moves_most": "H", "hydrogen": [{"nearest_O_Å": 1.241, "next_O_Å": 1.3, "between_those_O_Å": 2.4, "nearest_O's_metals": "Zn at 2.10 Å (4 O), Sn at 2.10 Å (6 O), Sn at 2.22 Å (6 O)", "Bader_charge_e": 0.61}], "atoms_within_3.5_Å_of_the_moving_H_xyz": "H 0.00 0.00 0.00; O 0.00 1.24 -0.07; O 0.75 -0.99 0.38; Sn 1.91 0.72 0.63; O -0.79 -0.15 -2.29; Sn -0.80 1.79 -2.07; O 1.13 0.60 2.57; O -1.25 -1.94 2.00; Zn -1.10 2.82 0.77; Sn 1.41 -2.75 -0.46; O 3.00 0.04 -0.92; O -3.23 -0.01 1.01; Zn -3.22 -0.24 -1.03; O -0.54 -3.34 -0.64; O 1.59 -1.93 -2.38; Sn 0.42 -1.43 3.13", "imaginary_wavenumber_cm⁻¹": 1405}, "end": {"hydrogen_is": "a hydroxyl", "hydrogen": [{"nearest_O_Å": 0.977, "next_O_Å": 2.37, "between_those_O_Å": 2.87, "nearest_O's_metals": "Zn at 2.12 Å (5 O), Sn at 2.13 Å (6 O), Sn at 2.38 Å (6 O)", "Bader_charge_e": 0.6}]}, "end_over_the_start_eV": {"r²SCAN": 0.51, "HSE06": 0.51, "DD-PBE0": 0.5, "HISS": 0.47, "HSE06, relaxed": 0.51}, "barrier_eV": {"r²SCAN": 1.22, "HSE06": 1.24, "DD-PBE0": 1.26, "HISS": 1.34, "HSE06, relaxed": 1.24}, "barrier's_range_across_methods": {"eV": 0.11, "percent_of_their_mean": 9}, "zero-point_change_eV": -0.13, "rates": {"100 °C": {"prefactor_THz": 8500.0, "log10_of_the_rate_per_second": {"r²SCAN": -0.6, "HSE06": -0.9, "DD-PBE0": -1.0, "HISS": -2.1, "HSE06, relaxed": -0.9}, "range_in_decades": 1.5, "H's_rate_over_D's": 9.7}, "250 °C": {"prefactor_THz": 1200.0, "log10_of_the_rate_per_second": {"r²SCAN": 3.3, "HSE06": 3.1, "DD-PBE0": 3.0, "HISS": 2.2, "HSE06, relaxed": 3.1}, "range_in_decades": 1.1, "H's_rate_over_D's": 3.6}, "400 °C": {"prefactor_THz": 540.0, "log10_of_the_rate_per_second": {"r²SCAN": 5.6, "HSE06": 5.4, "DD-PBE0": 5.3, "HISS": 4.7, "HSE06, relaxed": 5.4}, "range_in_decades": 0.8, "H's_rate_over_D's": 2.6}}}, {"hop": "the proton moves to another O", "saddles_on_the_way": 1, "H_moves_Å": [1.89], "film's_change": {"furthest_move": "Zn by 0.64 Å", "move_over_0.5_Å": "2 Zn and 1 O", "bonds_broken": "2 Zn–O", "bonds_made": "1 Sn–O and 2 Zn–O"}, "saddle": {"its_unstable_mode_moves_most": "H", "hydrogen": [{"nearest_O_Å": 1.196, "next_O_Å": 1.28, "between_those_O_Å": 2.32, "nearest_O's_metals": "Sn at 2.01 Å (6 O), Sn at 2.09 Å (6 O)", "Bader_charge_e": 0.61}], "atoms_within_3.5_Å_of_the_moving_H_xyz": "H 0.00 0.00 0.00; O -0.34 -1.09 -0.37; O 1.03 0.57 0.51; Sn 1.75 -1.11 -0.40; O -1.13 -0.14 2.14; Sn -1.98 -1.33 0.75; O -0.50 1.62 -2.08; O 1.84 -0.27 -2.33; O -2.83 -0.41 -0.84; Sn 1.90 2.43 0.64; Sn 0.57 0.33 3.23; O 1.71 -2.63 1.04; O -0.92 -1.20 -3.08; O 0.33 3.46 -0.02", "imaginary_wavenumber_cm⁻¹": 1159}, "end": {"hydrogen_is": "a hydroxyl", "hydrogen": [{"nearest_O_Å": 0.979, "next_O_Å": 2.03, "between_those_O_Å": 2.51, "nearest_O's_metals": "Sn at 2.11 Å (6 O), Sn at 2.13 Å (6 O), Sn at 2.44 Å (6 O)", "Bader_charge_e": 0.62}]}, "end_over_the_start_eV": {"r²SCAN": 0.63, "HSE06": 0.67, "DD-PBE0": 0.66, "HISS": 0.65, "HSE06, relaxed": 0.68}, "barrier_eV": {"r²SCAN": 1.38, "HSE06": 1.43, "DD-PBE0": 1.44, "HISS": 1.53, "HSE06, relaxed": 1.43}, "barrier's_range_across_methods": {"eV": 0.15, "percent_of_their_mean": 10}, "zero-point_change_eV": -0.13, "rates": {"100 °C": {"prefactor_THz": 7000.0, "log10_of_the_rate_per_second": {"r²SCAN": -2.8, "HSE06": -3.5, "DD-PBE0": -3.7, "HISS": -4.8, "HSE06, relaxed": -3.5}, "range_in_decades": 2.0, "H's_rate_over_D's": 5.6}, "250 °C": {"prefactor_THz": 1600.0, "log10_of_the_rate_per_second": {"r²SCAN": 1.9, "HSE06": 1.4, "DD-PBE0": 1.3, "HISS": 0.5, "HSE06, relaxed": 1.4}, "range_in_decades": 1.4, "H's_rate_over_D's": 3.0}, "400 °C": {"prefactor_THz": 860.0, "log10_of_the_rate_per_second": {"r²SCAN": 4.6, "HSE06": 4.2, "DD-PBE0": 4.1, "HISS": 3.5, "HSE06, relaxed": 4.2}, "range_in_decades": 1.1, "H's_rate_over_D's": 2.3}}}]}, {"charge": "−1", "start": {"hydrogen_is": "H on metal", "hydrogen": [{"nearest_O_Å": 2.307, "its_metals": "Sn at 1.69 Å (5 O)", "Bader_charge_e": -0.3}]}, "search": "22 relaxations at neighbouring places, 12 NEBs and 22 saddles", "ionising": "It can give electrons to the conduction band, as it becomes a hydroxyl. In r²SCAN the lowest such way found has its top 0.36 eV over the start. That is only an upper bound, and has no rate, since the band lies well over its true edge at this k-point. That way is lower than any hop that was found at this charge, so in r²SCAN it would probably ionise first.", "hops": [{"hop": "from H on metal to a hydroxyl", "saddles_on_the_way": 3, "H_moves_Å": [3.82], "film's_change": {"furthest_move": "Sn by 2.14 Å", "move_over_0.5_Å": "2 Sn, 2 Zn and 5 O", "bonds_broken": "5 Sn–O and 2 Zn–O", "bonds_made": "3 Sn–O and 5 Zn–O"}, "saddle": {"its_unstable_mode_moves_most": "H", "hydrogen": [{"nearest_O_Å": 1.649, "its_metals": "Sn at 1.69 Å (4 O)", "Bader_charge_e": -0.09}], "atoms_within_3.5_Å_of_the_moving_H_xyz": "H 0.00 0.00 0.00; O 1.18 -0.34 1.10; Sn -1.56 -0.60 -0.26; O 0.43 2.35 -0.44; O 0.62 -2.27 -0.76; Sn 1.74 1.59 1.02; Sn 2.44 -1.48 -0.03; O -1.30 -2.09 1.46; O -2.83 0.43 0.88; O 0.05 2.07 2.24; O -2.15 -0.09 -2.16; O 3.11 0.59 -0.44; O -2.18 -2.49 -0.87; Sn -2.08 1.73 2.20"}, "end": {"hydrogen_is": "a hydroxyl", "hydrogen": [{"nearest_O_Å": 0.976, "next_O_Å": 2.15, "between_those_O_Å": 2.85, "nearest_O's_metals": "Sn at 2.13 Å (6 O), Sn at 2.16 Å (7 O)", "Bader_charge_e": 0.56}], "trapped_electrons": {"of_the_highest_filled_level": "Sn with 3 O has 27% (and gains 1.02 e)"}}, "end_over_the_start_eV": {"r²SCAN": 0.38, "HSE06": 0.35, "DD-PBE0": 0.36, "HISS": 0.41, "HSE06, relaxed": 0.35}, "barrier_eV": {"r²SCAN": 1.55, "HSE06": 1.57, "DD-PBE0": 1.58, "HISS": 1.62}, "barrier's_range_across_methods": {"eV": 0.07, "percent_of_their_mean": 5}, "notes": ["At the saddle, in r²SCAN, the highest filled level lies over the conduction edge or within 0.3 eV of it, so in a larger cell the band may take its electrons.", "At the saddle, relaxing in HSE06 led to another structure, with a move of 0.5 Å, so that has no value.", "At the end, in r²SCAN and HSE06, the highest filled level lies over the conduction edge or within 0.3 eV of it, so in a larger cell the band may take its electrons.", "It has no rates, as the start or the saddle has another imaginary mode, or the saddle none."]}]}], "note_on_the_runs": "A run of rough relaxations has up to four, with the time of all and the steps of the longest.", "run_times": ["rough r²SCAN relaxations of a search, in our DFT code, 10 runs (153 atoms): 298 to 945 s each on 4 vCPUs (AMD EPYC, AMD EPYC 9755, Intel Xeon).", "rough r²SCAN bands, with their saddles and descents, in our DFT code, 38 runs (153 atoms): 237 to 4,554 s each on 4 vCPUs (AMD EPYC, AMD EPYC 9755, Intel Xeon).", "r²SCAN saddle search and single point, in our DFT code, 5 runs (153 atoms): 247 to 525 s each on 8 vCPUs (AMD EPYC 9755, Intel Xeon).", "single points in HSE06, DD-PBE0, HISS, with the search for lower states, in our DFT code, 8 runs (153 atoms): 35 to 95 s each on one H100.", "HSE06 saddle search and single point, in our DFT code, 4 runs (153 atoms): 27 to 51 s each on one H100.", "r²SCAN relaxation and single point, in our DFT code, 4 runs (153 atoms): 210 to 425 s each on 8 vCPUs (AMD EPYC, AMD EPYC 9755, Intel Xeon).", "HSE06 relaxation and single point, in our DFT code, 4 runs (153 atoms): 21 to 26 s each on one H100.", "the whole cell's rough r²SCAN force constants, by finite differences, in our DFT code, 6 runs (153 atoms): 133 to 172 s each on one H100."]}